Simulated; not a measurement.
{"formula": "SrMoSiO5", "space_group": "C2/c", "property": "phonon spectrum", "method": {"name": "harmonic phonons by finite displacements in r²SCAN+U", "program": "The DFT code for the forces and phonopy 4.13 for the interpolation, with our own scripts for the force constants and sums", "known_error": "In our tests of r²SCAN on magnetic insulators, mostly with a U, the highest optical frequency at Γ, without any longitudinal shift, was typically 1% from the measured one and at worst 35% (17 crystals), and the entropy, which lacks the spins' part, up to 22% too low (4)."}, "notes": ["The force constants are from frozen waves at 6 distinct wavevectors, on a superlattice that is at least 11 Å across.", "The LO–TO splitting is from Born charges and ε∞ found by perturbation theory with PBEsol+U, on the crystal as relaxed in PBEsol+U, with a U of 4.38 eV on Mo, so the longitudinal modes and the highest frequency are less sure than the rest.", "The optical frequencies at Γ are without the shift of the longitudinal modes.", "The sums over the modes are given whether or not the crystal survives to each temperature, and leave out anharmonicity, thermal expansion and the spins' part.", "An instability between the calculated wavevectors could be missed, as could a weak one to a uniform strain.", "The Debye temperature is that of a Debye spectrum with the same mean frequency, and can lie far from the usual one, which rests on the sound waves.", "The dispersion's lines are in the reciprocal axes of the conventional cell, and run from Γ up to the wave that doubles the primitive cell. A point with * is interpolated, which is least sure for the lowest branches, and can make a real mode imaginary. At ζ = 0 the longitudinal modes have their shift for that direction.", "Wavevectors q are in the reciprocal axes of the conventional cell. After ≡ comes the shortest equivalent one.", "The remaining notes are on the crystal's structure and ground state.", "The gap in r²SCAN+U may be too narrow, but a U on Mo or W can also open a gap in a crystal that is really a metal.", "r²SCAN+U can choose the wrong magnetic order, or give one to a crystal that really has none."], "structure": {"cell": {"a": 6.795, "b": 9.088, "c": 7.295, "beta": 114.25}, "sites": [["Sr", "4e", 0, 0.3338, 0.25], ["Mo", "4a", 0, 0, 0], ["Si", "4e", 0, 0.6852, 0.25], ["O", "4e", 0, 0.0629, 0.25], ["O", "8f", 0.0975, 0.2145, 0.6197], ["O", "8f", 0.1838, 0.4258, 0.9045]], "relaxed_in": "r²SCAN+U (U = 2.7 eV on Mo)", "starting_structure": "a calculated one from the Alexandria database"}, "values": {"has_imaginary_modes": false, "highest_frequency_cm-1": 986, "optical_frequencies_at_gamma_cm-1": [61, 72, 113, 142, 149, 152, 159, 178, 208, 208, 233, 255, 260, 265, 283, 286, 295, 304, 315, 316, 320, 325, 328, 355, 376, 387, 435, 447, 467, 483, 519, 527, 540, 540, 542, 610, 636, 837, 847, 848, 862, 864, 881, 894, 900], "highest_longitudinal_frequency_at_gamma_cm-1": 974, "frequencies_at_zone_boundary_cm-1": {"q = (1/2, 1/2, 1/2)": [47, 71, 103, 115, 123, 138, 150, 150, 168, 178, 191, 209, 225, 232, 234, 256, 257, 276, 278, 301, 303, 314, 324, 324, 332, 339, 374, 377, 391, 399, 438, 458, 486, 521, 527, 542, 556, 564, 705, 707, 847, 854, 854, 857, 878, 891, 899, 926], "q = (1/2, 1/2, 0)": [51, 65, 81, 112, 128, 136, 138, 160, 162, 176, 178, 196, 206, 220, 228, 252, 261, 269, 279, 283, 291, 294, 326, 332, 340, 361, 365, 376, 401, 421, 448, 465, 496, 524, 532, 538, 539, 568, 610, 636, 838, 853, 860, 868, 872, 885, 895, 976], "q = (1, 0, 0) ≡ (0, 1, 0)": [52, 54, 96, 122, 122, 129, 151, 154, 173, 173, 183, 212, 222, 225, 252, 255, 259, 260, 272, 275, 291, 296, 300, 336, 340, 342, 349, 380, 406, 411, 481, 482, 489, 532, 532, 533, 538, 543, 612, 637, 847, 854, 858, 868, 869, 873, 891, 986], "q = (0, 0, 1/2)": [61, 61, 86, 86, 109, 109, 147, 147, 175, 175, 198, 198, 230, 230, 243, 243, 268, 268, 279, 279, 324, 324, 329, 329, 349, 349, 377, 377, 400, 400, 449, 449, 513, 513, 529, 529, 549, 549, 708, 708, 848, 848, 862, 862, 890, 890, 897, 897], "q = (1, 0, 1/2) ≡ (0, 1, 1/2)": [69, 69, 115, 115, 130, 130, 159, 159, 186, 186, 201, 201, 228, 228, 237, 237, 280, 280, 288, 288, 296, 296, 310, 310, 331, 331, 377, 377, 394, 394, 465, 465, 506, 506, 533, 533, 554, 554, 705, 705, 850, 850, 863, 863, 881, 881, 915, 915]}, "dispersion_cm-1": {"(ζ, 0, 0)": {"ζ = 0": [0, 0, 0, 61, 72, 113, 142, 149, 152, 159, 193, 208, 209, 234, 255, 260, 266, 283, 293, 295, 304, 315, 316, 325, 328, 355, 376, 387, 406, 435, 447, 467, 487, 519, 527, 540, 542, 553, 610, 636, 847, 848, 862, 864, 881, 894, 900, 962], "ζ = 1/2*": [58, 65, 80, 94, 105, 146, 152, 157, 160, 172, 184, 196, 214, 218, 243, 248, 255, 265, 274, 300, 309, 315, 318, 324, 325, 345, 366, 379, 387, 426, 449, 462, 495, 514, 538, 543, 549, 559, 610, 636, 840, 843, 869, 869, 874, 876, 912, 968], "ζ = 1": [52, 54, 96, 122, 122, 129, 151, 154, 173, 173, 183, 212, 222, 225, 252, 255, 259, 260, 272, 275, 291, 296, 300, 336, 340, 342, 349, 380, 406, 411, 481, 482, 489, 532, 532, 533, 538, 543, 612, 637, 847, 854, 858, 868, 869, 873, 891, 986]}, "(0, ζ, 0)": {"ζ = 0": [0, 0, 0, 61, 72, 113, 145, 149, 152, 159, 178, 209, 212, 233, 255, 260, 265, 286, 288, 295, 309, 315, 316, 320, 328, 355, 359, 387, 417, 447, 459, 472, 483, 519, 536, 540, 540, 542, 610, 636, 837, 848, 862, 864, 865, 894, 900, 974], "ζ = 1/2*": [22, 58, 63, 88, 136, 137, 140, 151, 158, 163, 183, 186, 198, 234, 248, 253, 270, 271, 281, 285, 297, 305, 315, 326, 336, 345, 375, 386, 400, 440, 467, 476, 481, 517, 533, 534, 543, 553, 611, 637, 841, 852, 858, 862, 863, 887, 902, 981], "ζ = 1": [52, 54, 96, 122, 122, 129, 151, 154, 173, 173, 183, 212, 222, 225, 252, 255, 259, 260, 272, 275, 291, 296, 300, 336, 340, 342, 349, 380, 406, 411, 481, 482, 489, 532, 532, 533, 538, 543, 612, 637, 847, 854, 858, 868, 869, 873, 891, 986]}, "(0, 0, ζ)": {"ζ = 0": [0, 0, 0, 61, 80, 113, 142, 149, 152, 159, 183, 208, 209, 238, 255, 260, 266, 283, 295, 304, 312, 315, 318, 325, 328, 345, 355, 376, 387, 435, 447, 467, 488, 519, 527, 540, 541, 542, 636, 695, 844, 847, 848, 864, 881, 894, 896, 900], "ζ = 1/4*": [34, 52, 67, 68, 107, 121, 128, 145, 162, 167, 189, 203, 218, 233, 249, 263, 263, 272, 283, 290, 320, 322, 325, 325, 341, 349, 369, 375, 383, 426, 446, 458, 500, 516, 530, 530, 546, 549, 668, 705, 846, 847, 855, 862, 884, 895, 896, 900], "ζ = 1/2": [61, 61, 86, 86, 109, 109, 147, 147, 175, 175, 198, 198, 230, 230, 243, 243, 268, 268, 279, 279, 324, 324, 329, 329, 349, 349, 377, 377, 400, 400, 449, 449, 513, 513, 529, 529, 549, 549, 708, 708, 848, 848, 862, 862, 890, 890, 897, 897]}}, "density_of_states": {"bin_width_cm-1": 50, "percent_of_modes": [1, 6, 8, 9, 9, 10, 11, 7, 3, 5, 8, 3, 1, 2, 1, 0, 3, 11, 2, 1]}, "mean_frequency_cm-1": 408, "mean_frequency_by_element_cm-1": {"Sr": 135, "Mo": 249, "Si": 574, "O": 461}, "debye_temperature_of_the_mean_frequency_K": 783, "widest_gap_cm-1": 115, "branch_groups": [{"branches": 38, "range_cm-1": [0, 568], "kinetic_energy_percent": {"O": 59, "Sr": 16, "Mo": 15}}, {"branches": 2, "range_cm-1": [610, 720], "kinetic_energy_percent": {"O": 93}}, {"branches": 8, "range_cm-1": [835, 986], "kinetic_energy_percent": {"O": 69, "Si": 30}}], "zero_point_energy_meV_per_atom": 75.9, "vibrational_free_energy_meV_per_atom": {"50 K": 76, "100 K": 74, "200 K": 66, "298 K": 51, "600 K": -30, "1000 K": -192}, "vibrational_entropy_J_per_K_mol_atoms": {"50 K": 1.2, "100 K": 4.4, "200 K": 11.7, "298 K": 18.1, "600 K": 32.5, "1000 K": 44.4}, "isochoric_heat_capacity_J_per_K_mol_atoms": {"50 K": 2.6, "100 K": 7.2, "200 K": 14.1, "298 K": 17.9, "600 K": 22.5, "1000 K": 24.0}, "isochoric_specific_heat_at_298_K_J_per_g_K": 0.492, "mean_on_site_force_constant_N_per_m": {"Sr": 122, "Mo": 451, "Si": 674, "O": 255}, "rms_displacement_along_one_axis_at_298_K_Å": {"Sr": 0.103, "Mo": 0.059, "Si": 0.063, "O": 0.084}, "rms_displacement_along_one_axis_at_0_K_Å": {"Sr": 0.044, "Mo": 0.031, "Si": 0.04, "O": 0.056}, "rms_displacement_by_axis_at_298_K_Å": {"Sr": {"a": 0.105, "b": 0.067, "c": 0.146}, "Mo": {"a": 0.061, "b": 0.06, "c": 0.055}, "Si": {"a": 0.059, "b": 0.06, "c": 0.069}, "O": {"a": 0.084, "b": 0.08, "c": 0.089}}}, "ground_state": {"method": "r²SCAN+U", "program": "dft", "energy_above_hull_meV_per_atom": 2, "magnetic_order": "antiferromagnetic"}, "notes_on_the_results": {"notes": ["The zone's boundary is listed only where a wave doubles the cell. The softest mode there has 73% of its kinetic energy on Sr and 16% on O. Sr moves furthest.", "The forces are those of its calculated antiferromagnetic order at 0 K."]}, "run_times": {"this_property": ["r²SCAN+U single point, 123 runs (spin-polarised): from 23 s (32 atoms, 64 k-points) to 95 s (64 atoms, 32 k-points) on 16 vCPUs (AMD EPYC), summing to 2.1 h.", "PBEsol+U single point, 2 runs (32 atoms, 24 k-points, spin-polarised): 15 to 21 s each on 4 vCPUs (AMD EPYC).", "PBEsol+U single point (32 atoms, 96 k-points, spin-polarised): 20 s on 16 vCPUs (AMD EPYC).", "PBEsol+U search for the lowest filling of the orbitals (32 atoms, 8 k-points, spin-polarised, light settings): 93 s on 4 vCPUs (AMD EPYC).", "PBEsol+U relaxation (32 atoms, 24 k-points, spin-polarised, 6 steps): 16 s on 16 vCPUs (AMD EPYC).", "PBEsol+U single point with band energies, 3 runs (32 atoms, 96 k-points, spin-polarised): from 22 s (bands at 17 k-points) to 36 s (bands at 71 k-points) on 16 vCPUs (AMD EPYC), summing to 81 s.", "PBEsol+U DFPT permittivity and Born charges with their ground state (32 atoms, 60 k-points, 6×6×6 k-mesh for the density and further k-points of its own for the field's response, spin-polarised): 6.2 min on 32 vCPUs (AMD EPYC).", "phonopy, phonon spectrum and thermal properties from given force constants (16 atoms): 6 s on 4 vCPUs (AMD EPYC).", "phonopy, phonon density of states from given force constants (16 atoms): 3 s on 4 vCPUs (AMD EPYC).", "phonopy, phonon dispersion from given force constants (16 atoms): 2 s on 4 vCPUs (AMD EPYC).", "Together these used 37 vCPU-hours."]}}